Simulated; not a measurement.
{"series": "Core levels after a step on α-cristobalite SiO₂(101) with 4.9 single silanols per nm²: ZrL₄ binds at O–H and loses L as HL", "what_changes": "the ligand L", "about": "These values are gathered from the members' own records, and the series may have further members that aren't given here. A pair of members is compared in the methods that have both. The methods disagree on it if two put it in opposite orders, each by more than any stated margin, and it's otherwise too close to tell if one is within that margin. Signs are counted likewise. A percentage is null where the mean size is within the margin. Agreement between methods doesn't show that they're right.", "quantities": [{"quantity": "Zr 3d5/2 binding energy from the clean face's vacuum level, in eV", "methods_and_checks": ["Plane-wave PAW DFT in VASP 6.6.1, as the difference of total energies with and without a core hole, corrected on a surface for the hole's periodic images. Each functional takes the same structure, which r²SCAN+rVV10 in our DFT code relaxed, mostly from a learned potential's proposal. Each element's binding energies are tied to one measured line, so the functionals' agreement on their size shows little, and it's their changes between members that test them. The runs have a frozen core, and on our test molecules r²SCAN's 2p shifts of Al, Si, P and S were on average 6 to 7% larger than all-electron PySCF's, by up to 0.6 eV, and some metals' were off by as large a share or more. A small shift whose initial- and final-state parts nearly cancel can be off by a larger one. A member with unlike atoms of an element gives the sort that its note names. Unless the quantity names an element, that atom can be of another element from one member to the next, as the one that binds comes first. Outside metals each face has its own zero, its vacuum level, so a change of binding energy between faces includes that of their potentials, and spectra wouldn't show it as it stands. Members can differ in their site and coverage, and their own records have the known errors."], "members": [{"member": "NEtMe", "note": "3d5/2 of Zr in C9H24N3Zr, bonded to 3 N, and to 2 O of the surface; its own record has a doubt; its sort is unchecked against measurements", "r²SCAN": 186.04, "HSE06": 186.05, "PBEsol": 185.73}, {"member": "NMe₂", "note": "3d5/2 of Zr in C6H18N3Zr, bonded to 3 N, and to 2 O of the surface; its sort is unchecked against measurements", "r²SCAN": 186.16, "HSE06": 186.18, "PBEsol": 185.85}], "agreement": {"margin": 0.1, "all methods": {"on_each_member's_sign": {"agree": 2, "disagree": 0}, "on_each_pair's_order": {"agree": 1, "disagree": 0}}, "HSE06 against r²SCAN": {"on_each_member's_sign": {"agree": 2, "disagree": 0}, "on_each_pair's_order": {"agree": 1, "disagree": 0}, "mean_difference": 0.015, "mean_absolute_difference_as_percent_of_the_mean_size": 0.0, "mean_absolute_difference_in_changes_between_members_as_percent_of_their_mean_size": 8.3}, "PBEsol against r²SCAN": {"on_each_member's_sign": {"agree": 2, "disagree": 0}, "on_each_pair's_order": {"agree": 1, "disagree": 0}, "mean_difference": -0.31, "mean_absolute_difference_as_percent_of_the_mean_size": 0.2, "mean_absolute_difference_in_changes_between_members_as_percent_of_their_mean_size": 0.0}}}, {"quantity": "N 1s binding energy from the clean face's vacuum level, in eV", "methods_and_checks": ["Plane-wave PAW DFT in VASP 6.6.1, as the difference of total energies with and without a core hole, corrected on a surface for the hole's periodic images. Each functional takes the same structure, which r²SCAN+rVV10 in our DFT code relaxed, mostly from a learned potential's proposal. Each element's binding energies are tied to one measured line, so the functionals' agreement on their size shows little, and it's their changes between members that test them. The runs have a frozen core, and on our test molecules r²SCAN's 2p shifts of Al, Si, P and S were on average 6 to 7% larger than all-electron PySCF's, by up to 0.6 eV, and some metals' were off by as large a share or more. A small shift whose initial- and final-state parts nearly cancel can be off by a larger one. A member with unlike atoms of an element gives the sort that its note names. Unless the quantity names an element, that atom can be of another element from one member to the next, as the one that binds comes first. Outside metals each face has its own zero, its vacuum level, so a change of binding energy between faces includes that of their potentials, and spectra wouldn't show it as it stands. Members can differ in their site and coverage, and their own records have the known errors."], "members": [{"member": "NEtMe", "note": "1s of N in C9H24N3Zr, bonded to 2 C and Zr; its own record has a doubt; its sort is unchecked against measurements", "r²SCAN": 402.92, "HSE06": 402.97, "PBEsol": 403.11}, {"member": "NMe₂", "note": "1s of N in C6H18N3Zr, bonded to 2 C and Zr; its sort is unchecked against measurements", "r²SCAN": 403.13, "HSE06": 403.16, "PBEsol": 403.31}], "agreement": {"margin": 0.1, "all methods": {"on_each_member's_sign": {"agree": 2, "disagree": 0}, "on_each_pair's_order": {"agree": 1, "disagree": 0}}, "HSE06 against r²SCAN": {"on_each_member's_sign": {"agree": 2, "disagree": 0}, "on_each_pair's_order": {"agree": 1, "disagree": 0}, "mean_difference": 0.04, "mean_absolute_difference_as_percent_of_the_mean_size": 0.0, "mean_absolute_difference_in_changes_between_members_as_percent_of_their_mean_size": 9.5}, "PBEsol against r²SCAN": {"on_each_member's_sign": {"agree": 2, "disagree": 0}, "on_each_pair's_order": {"agree": 1, "disagree": 0}, "mean_difference": 0.185, "mean_absolute_difference_as_percent_of_the_mean_size": 0.0, "mean_absolute_difference_in_changes_between_members_as_percent_of_their_mean_size": 4.8}}}, {"quantity": "C 1s binding energy from the clean face's vacuum level, in eV", "methods_and_checks": ["Plane-wave PAW DFT in VASP 6.6.1, as the difference of total energies with and without a core hole, corrected on a surface for the hole's periodic images. Each functional takes the same structure, which r²SCAN+rVV10 in our DFT code relaxed, mostly from a learned potential's proposal. Each element's binding energies are tied to one measured line, so the functionals' agreement on their size shows little, and it's their changes between members that test them. The runs have a frozen core, and on our test molecules r²SCAN's 2p shifts of Al, Si, P and S were on average 6 to 7% larger than all-electron PySCF's, by up to 0.6 eV, and some metals' were off by as large a share or more. A small shift whose initial- and final-state parts nearly cancel can be off by a larger one. A member with unlike atoms of an element gives the sort that its note names. Unless the quantity names an element, that atom can be of another element from one member to the next, as the one that binds comes first. Outside metals each face has its own zero, its vacuum level, so a change of binding energy between faces includes that of their potentials, and spectra wouldn't show it as it stands. Members can differ in their site and coverage, and their own records have the known errors."], "members": [{"member": "NEtMe", "note": "1s of C in C9H24N3Zr, bonded to 3 H and N; the mean of 2 at 290.66 and 1 at 291.06 in r²SCAN; its own record has a doubt; its sort is unchecked against measurements", "r²SCAN": 290.8, "HSE06": 290.81, "PBEsol": 290.77}, {"member": "NMe₂", "note": "1s of C in C6H18N3Zr, bonded to 3 H and N; its sort is unchecked against measurements", "r²SCAN": 290.67, "HSE06": 290.7, "PBEsol": 290.62}], "agreement": {"margin": 0.1, "all methods": {"on_each_member's_sign": {"agree": 2, "disagree": 0}, "on_each_pair's_order": {"agree": 1, "disagree": 0}}, "HSE06 against r²SCAN": {"on_each_member's_sign": {"agree": 2, "disagree": 0}, "on_each_pair's_order": {"agree": 1, "disagree": 0}, "mean_difference": 0.02, "mean_absolute_difference_as_percent_of_the_mean_size": 0.0, "mean_absolute_difference_in_changes_between_members_as_percent_of_their_mean_size": 15.4}, "PBEsol against r²SCAN": {"on_each_member's_sign": {"agree": 2, "disagree": 0}, "on_each_pair's_order": {"agree": 1, "disagree": 0}, "mean_difference": -0.04, "mean_absolute_difference_as_percent_of_the_mean_size": 0.0, "mean_absolute_difference_in_changes_between_members_as_percent_of_their_mean_size": 15.4}}}, {"quantity": "shift from the substrate's own line, of a surface atom that the species has changed, in eV", "methods_and_checks": ["Plane-wave PAW DFT in VASP 6.6.1, as the difference of total energies with and without a core hole, corrected on a surface for the hole's periodic images. Each functional takes the same structure, which r²SCAN+rVV10 in our DFT code relaxed, mostly from a learned potential's proposal. Each element's binding energies are tied to one measured line, so the functionals' agreement on their size shows little, and it's their changes between members that test them. The runs have a frozen core, and on our test molecules r²SCAN's 2p shifts of Al, Si, P and S were on average 6 to 7% larger than all-electron PySCF's, by up to 0.6 eV, and some metals' were off by as large a share or more. A small shift whose initial- and final-state parts nearly cancel can be off by a larger one. A member with unlike atoms of an element gives the sort that its note names. Unless the quantity names an element, that atom can be of another element from one member to the next, as the one that binds comes first. Outside metals each face has its own zero, its vacuum level, so a change of binding energy between faces includes that of their potentials, and spectra wouldn't show it as it stands. Members can differ in their site and coverage, and their own records have the known errors."], "members": [{"member": "NEtMe", "note": "1s of surface O bonded to Si, and to Zr of the species; its own record has a doubt; its sort is unchecked against measurements", "r²SCAN": -1.78, "HSE06": -1.77, "PBEsol": -1.72}, {"member": "NMe₂", "note": "1s of surface O bonded to Si, and to Zr of the species; its sort is unchecked against measurements", "r²SCAN": -1.74, "HSE06": -1.73, "PBEsol": -1.67}], "agreement": {"margin": 0.1, "all methods": {"on_each_member's_sign": {"agree": 2, "disagree": 0}, "on_each_pair's_order": {"agree": 0, "disagree": 0, "too_close_to_tell": 1}}, "HSE06 against r²SCAN": {"on_each_member's_sign": {"agree": 2, "disagree": 0}, "on_each_pair's_order": {"agree": 0, "disagree": 0, "too_close_to_tell": 1}, "mean_difference": 0.01, "mean_absolute_difference_as_percent_of_the_mean_size": 0.6, "mean_absolute_difference_in_changes_between_members_as_percent_of_their_mean_size": null}, "PBEsol against r²SCAN": {"on_each_member's_sign": {"agree": 2, "disagree": 0}, "on_each_pair's_order": {"agree": 0, "disagree": 0, "too_close_to_tell": 1}, "mean_difference": 0.065, "mean_absolute_difference_as_percent_of_the_mean_size": 3.7, "mean_absolute_difference_in_changes_between_members_as_percent_of_their_mean_size": null}}}]}